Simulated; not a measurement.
{"formula": "In2Se5", "space_group": "Cc", "property": "large polarons", "method": {"name": "r²SCAN+rVV10, by Fröhlich's model and Feynman's solution of it, from the band masses, the Born charges and the vibrations at Γ, with the response to a field in r²SCAN", "program": "dft", "known_error": "In our tests on six simple semiconductors and halides, the electrons' coupling lay within 20% of the value that follows from measurements in five (listed by Devreese, arXiv:cond-mat/0004497) and was half of it in CuCl (whose measured phonon we took from memory), and holes, edges of d or f bands and compounds of Pb, Bi or Po weren't tested."}, "notes": ["Spin–orbit coupling is left out. Where an edge is made of the levels of In or Se, other than s levels, it can change that carrier's mass severalfold, and the other values change with the mass.", "Masses are in electron masses, at the polar phonons' energy from each band edge, and α is the Fröhlich coupling. The model leaves out short-range forces, which can trap a carrier whatever its α.", "Here k is in the reciprocal vectors of the cell that is given.", "The remaining notes are on the crystal's structure and ground state.", "The gap in r²SCAN+rVV10 is typically 20 to 30% too narrow, by our tests."], "caution": "Some of these results are doubtful; see the notes after them.", "structure": {"cell": {"a": 4.091, "b": 15.516, "c": 12.247, "beta": 93.76}, "sites": [["In", "4a", 0, -0.0025, 0], ["In", "4a", 0.0418, 0.3797, 0.1914], ["Se", "4a", 0.0438, 0.0156, 0.7234], ["Se", "4a", 0.0786, 0.311, 0.6002], ["Se", "4a", 0.405, 0.3442, 0.4496], ["Se", "4a", 0.4629, 0.2765, 0.7476], ["Se", "4a", 0.4907, 0.1058, 0.4704]], "relaxed_in": "r²SCAN+rVV10", "starting_structure": "a guess, made by putting other elements into another crystal's structure, and relaxing or resizing it with learned potentials"}, "values": {"electron_frohlich_coupling": null, "electron_polaron_binding_meV": null, "electron_polaron_mass_m_e": null, "hole_frohlich_coupling": null, "hole_polaron_binding_meV": null, "hole_polaron_mass_m_e": null, "mean_longitudinal_polar_phonon_meV": null}, "ground_state": {"method": "r²SCAN+rVV10", "program": "dft", "energy_above_hull_meV_per_atom": 19, "magnetic_order": "none"}, "notes_on_the_results": {"notes": ["A polar vibration is so soft that the coupling depends on small errors in the forces. The lowest polar one lies at 25 cm⁻¹, and its kinetic energy is 62% Se and 38% In. Adding (2.5 meV)² to the square of each vibration's energy changes the coupling by more than our limit of 8%.", "ε∞ is 7.71 and ε₀ is 12.8, and 1/ε∞ − 1/ε₀, as a mean over directions, is 0.0507. The longitudinal polar modes that screen most lie between 6 and 29 meV. One mean stands for them only roughly. Of all this, only ε∞ counts as a value.", "Electrons, at Γ: the conductivity mass is 0.30, and α uses ⟨√m⟩² = 0.32. Summed over the polar modes, α is 0.90, and with a mean phonon of 16 meV the length √(ħ/2mω) is 27.7 Å. The polaron is bound by 14.2 meV, and its mass is 0.36. None of these numbers for the electrons counts as a value, since they rest on that soft vibration.", "Holes, at the zone-boundary point k = (0, 1, 0): the conductivity mass is 1.4, and α uses ⟨√m⟩² = 1.9. Summed over the polar modes, α is 2.30, and with a mean phonon of 15 meV the length √(ħ/2mω) is 11.5 Å. The polaron is bound by 35.7 meV, and its mass is 3.3. With the band's anisotropy, the coupling is taken to add to the polaron's mass as α = 3.82 would in a round band. By direction and band, the masses run from about 0.69 to 36 or more, so one mass stands for them only roughly. Another valley at Γ, 0.11 eV further from the gap, is left out. None of these numbers for the holes counts as a value, since they rest on that soft vibration.", "With so narrow a calculated gap, ε∞ and a light band's mass can be far off, and the polarons' values with them.", "The remaining notes are on the crystal's structure and ground state.", "An estimate puts this formula's other structure higher. It rests on a stored DFT result in the DFT code's r²SCAN, shifted by a fit to the scale of the DFT code's r²SCAN+rVV10. Only the shift depends on a structure that a learned potential relaxed."]}, "run_times": {"this_property": ["r²SCAN+rVV10 finite-difference Γ-point phonons with their ground state (14 atoms, 45 k-points): 5.7 min on 16 vCPUs (AMD EPYC).", "r²SCAN DFPT permittivity and Born charges with their ground state (14 atoms, 45 k-points, further k-points of its own for the field's response): 1.7 min on 16 vCPUs (AMD EPYC).", "r²SCAN+rVV10 single point with band energies, 2 runs (14 atoms, 24 k-points, bands at 105 k-points): 28 to 30 s each on 16 vCPUs (AMD EPYC).", "r²SCAN+rVV10 single point with band energies, 3 runs (14 atoms, 24 k-points): from 24 s (bands at 5 k-points) to 27 s (bands at 10 k-points) on 4 vCPUs (AMD EPYC), summing to 75 s.", "Together these used 2.3 vCPU-hours."]}}